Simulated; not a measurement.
{"formula": "LaBiSe", "space_group": "P4/nmm", "property": "optical response and colour of a metal", "method": {"name": "r²SCAN+rVV10", "program": "dft", "known_error": "In our tests on 21 metals, its reflectance near 633 nm missed the measured one by 4 percentage points in the median, but by 19 to 28 in copper, TiN and AuAl₂, and in an earlier test by 38 in VN."}, "notes": ["The spectrum is that of independent particles, without local fields or spin–orbit coupling. The free electrons' damping isn't calculated, but taken as 0.1 eV. The transitions between bands are smeared by 0.1 eV, and their lifetimes, which would smooth peaks and dips, are left out.", "r²SCAN+rVV10 misplaces the f levels of La, so the transitions from or to them are unreliable.", "The lowest plasmon is taken as the first energy at which ε₁ rises through zero with an ε₂ under 2, or under 5 if that zero is sharp. The strongest peak of energy loss can lie far higher. Over 8 eV ε₁ often grazes zero, so the plasmon can be many eV wide, and another zero could have counted. Its energy hasn't been tested against measurement."], "values": {"unscreened_plasma_energy_of_free_electrons_eV": 5.08, "least_unscreened_plasma_energy_over_polarisations_eV": 0.42, "polarisation_of_plasmon_and_onset": "across c", "lowest_plasmon_eV": 10.92, "interband_onset_eV": null, "reflectance_percent": {"450 nm": 35, "550 nm": 42, "633 nm": 37, "650 nm": 40}, "permittivity_at_633_nm": {"ε1": 4.0, "ε2": 4.8}, "dip_in_reflectance": {"wavelength_nm": 490, "reflectance_percent": 31}, "interband_ε2": {"0.5 eV": 16, "0.75 eV": 9.6, "1 eV": 5.2, "1.25 eV": 3.7, "1.5 eV": 3.0, "2 eV": 5.1, "3 eV": 11, "5 eV": 8.8}, "colour_CIELAB": {"L*": 68, "a*": 0, "b*": 6, "C*": 6}, "sunlight_absorbed_by_an_opaque_piece_percent": 45, "daylight_through_a_10_nm_film_percent": 47, "width_of_hyperbolic_range_eV": 1.52, "absorption_of_a_small_sphere_in_water_um2_per_um3": {"400 to 700 nm": 23, "700 to 1350 nm": 5.8}, "mean_interband_ε2_from_800_to_2500_nm": 7.0}, "structure": {"origin_choice": 2, "cell": {"a": 4.349, "c": 9.292}, "sites": [["La", "2c", 0.25, 0.25, 0.3039], ["Bi", "2a", 0.75, 0.25, 0], ["Se", "2c", 0.25, 0.25, 0.6303]], "relaxed_in": "r²SCAN+rVV10", "starting_structure": "a calculated one, made by putting other elements into a structure from the Materials Project or the Crystallography Open Database and relaxing it with the learned potential PET-OMat"}, "ground_state": {"method": "r²SCAN+rVV10", "program": "dft", "energy_above_hull_meV_per_atom": 0, "magnetic_order": "none"}, "notes_on_the_results": {"notes": ["The DFT code chose how many empty bands to sum for the spectrum, and its ε₁ includes the higher ones' part at each photon energy.", "A reflectance is a flat surface's at normal incidence, and the colour is that of its mirror reflection in daylight. They and ε are means over polarisations. The film is free-standing, and the sunlight is AM1.5G. The sphere is far smaller than the wavelength, and a value for a range is a mean over photon energy. The dip is the lowest clear local minimum from 390 to 750 nm, and its place is only rough.", "The crystal is so anisotropic that the film is calculated from the whole tensor of ε, and not from its mean. The film's value is the daylight that passes through flat grains which are much wider than the wavelength, averaged over all their orientations, for unpolarised light that falls face on. A single crystal 10 nm thick would pass 44 to 55%, depending on its orientation. A film whose grains are far smaller than its thickness would pass 47%, by Bruggeman's effective medium. We haven't tested either model of the grains against a measured film, and grains of a size between them can give a value outside both.", "The free electrons' plasma energy is 5.08 eV (6.2 across c and 0.4 along c). The plasmon is given for light polarised across c, where the crystal conducts best. That polarisation's ε₁ first rises through zero at 2.42 eV, but with an ε₂ of 4.8 that is too damped to count as a plasmon. With such a loss a zero counts only if its width is under a fifth of its energy, and this one's width is 0.69 eV. The lowest zero that is sharp, or has little loss, is the plasmon at 10.92 eV.", "Up to 8 eV, the mean ε₂ of the transitions between bands has a local peak of 12 at 4.5 eV. For light polarised across c, the ε₂ of the transitions between bands is already over 1 at 0.3 eV, the lowest energy that is looked at, so no onset is given. A clear window, in which it stays under 1 just above the plasmon, is looked for only where the plasmon lies under 5 eV.", "At 633 nm, by axis, ε is −1.2 + 5.3i across c and 14 + 3.8i along c. Depending on the polarisation, it reflects 38% across c and 35% along c, a contrast of 3 points.", "Between 0.5 and 5 eV, a small sphere of it in water absorbs with its most prominent peak at 1.82 eV, where its cross-section for each volume is 35 μm² per μm³ and ε is −3.9 + 3.7i for the polarisation that absorbs most. By 5 eV that cross-section has risen further, to 51. The sphere's plasmon needs ε₁ near −3.5 and a small ε₂.", "From 0.3 eV, the lowest energy that is looked at, to 1.82 eV the crystal is hyperbolic: ε₁ is negative for one polarisation and positive for another, and in both larger in size than ε₂. The loss matters least at 0.72 eV, where ε is −88 + 24i across c and 17 + 4.9i along c. Its upper end is set by the negative ε₁, and just beyond it ε is −3.7 + 3.8i across c.", "ε₁ only grazes zero at the plasmon of 10.92 eV, so a small change in ε₁ would remove that crossing. At energies just above the plasmon it stays under 0.02, and it turns negative again at 11.18 eV. Its widest positive stretch after that is from 14.08 eV to 21.68 eV."]}, "run_times": {"this_property": ["r²SCAN+rVV10 single point with independent-particle optics (6 atoms, 192 k-points, k·p interpolation between the k-points): 39 min on 4 vCPUs (Intel Xeon)."]}}